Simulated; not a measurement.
{"material": "amorphous B₀.₆Lu₀.₄O₁.₀₉N₀.₂₇ on SiGe", "family": "amorphous insulators on silicon, germanium and other cubic channels", "design": {"channel": "SiGe", "host": "B", "guest": "Lu", "share": 0.4, "nitrogen": 0.2}, "what": "one periodic stack of amorphous B₀.₆Lu₀.₄O₁.₀₉N₀.₂₇ and SiGe(001), with two interfaces", "formula": "Lu24B36Ge44N20O76Si44", "method": "A stack is periodic, with two abrupt interfaces on SiGe(001), and has no native oxide, interlayer, hydrogen or fixed charge. The insulator has just enough extra anions to take the electrons of the faces' cut bonds. The channel is an unstrained, ordered cell of eight atoms, and not a random alloy. The insulator was melted and quenched between the faces by the learned potential PET-MAD, with every mass set to 25 u, under restraints that keep the channel whole, its back bonds free of anions, the anions apart and the film unpolarised. Then r²SCAN relaxed it for up to about eight steps at one k-point, with the channel's inner planes held, and lined up the two sides by the potentials at their atoms. The insulator's edges are medians over 6 cells of the glass alone, which PET-MAD quenched and r²SCAN relaxed. They are from PBE0 with 1/ε∞ of exact exchange, in one snapshot of PET-MAD's zero-point and 300 K vibrations. The channel's edges are HSE06's at r²SCAN's lattice, with the valence edge raised as spin–orbit coupling raises r²SCAN's. The code is our DFT code, but for the channel's lattice and spin–orbit shift and the glass's ε∞, which are VASP's.", "check_against_measurements": {"summary": "This method failed its check, against internal photoemission from one group on 12 channels and photoemission from seven groups on silicon. Between channels, a change in the insulator's conduction edge over the channel's valence edge was 0.68 eV off (root mean square), where 0.5 was allowed and predicting no change gives 0.70. A change of insulator was 0.69 eV off for electrons, against 0.64, and 0.87 for holes, against 0.92. Without silica, both were about twice as far off as predicting no change. Against internal photoemission, the conduction edges of insulators other than silica lay 0.5 eV too low on silicon, on average, and 0.5 eV too high on germanium. Barriers for holes were 0.7 eV too high on average, and Al₂O₃'s and HfO₂'s on silicon 0.9 to 2.3 eV too high. Nine of the alloy channels weren't compared, SiGe among them. The channel's gap, which the barrier for electrons subtracts, is unchecked, as are the density, the permittivity and the bonds.", "properties": {}}, "caveats": ["The potential feels no long-range field, and it sets where the ions near the interface end up, and so the interface's dipole. Melting eight pairs again in r²SCAN moved their mean barriers by up to 0.7 eV, and the standard errors leave that out.", "A stack has a gap if r²SCAN gives it over 0.3 eV at its one k-point. The others are averaged in, and the mean is unsound if they are the majority.", "By our own rule, a cell is partly crystallised if its cations' strongest Bragg peak is over half a perfect crystal's. Glassy ones have 0.15 to 0.4 of it, and some lie between.", "The hybrid's gaps of these glasses can miss those of real films by about 2 eV either way. Silica's is 9.9 eV against a measured 8.9 (Afanas'ev and Stesmans, 2000)."], "this_stack": {"electron_barrier_ev": null, "hole_barrier_ev": null, "r2scan_gap_at_one_k_point_ev": 0.072}, "mean_of_all_stacks": {"electron_barrier_ev": null, "hole_barrier_ev": null, "percent_with_a_gap": 40.0}, "partly_crystallised": false, "strongest_bragg_peak_of_the_cations": 0.135, "mean_atom_of_the_channel_faces": {"bonds_to_insulator_anions": 1.875, "bonds_to_insulator_cations": 0.062, "bonds_along_the_face": 0.125, "share_with_under_four_bonds": 0.0}, "largest_force_left_ev_angstrom": 0.065, "quench_ps": 14.1, "structure_from_learned_potential": {"lattice_angstrom": [[11.106, 0.0, 0.0], [0.0, 11.106, 0.0], [0.0, 0.0, 31.846]], "sites_fractional": [["Si", 0.0174, 0.0398, 0.4321], ["Ge", 0.2446, 0.2385, 0.4366], ["Si", 0.9824, 0.4697, 0.44], ["Ge", 0.2614, 0.7737, 0.4313], ["Si", 0.484, 0.9718, 0.4335], ["Ge", 0.7751, 0.2523, 0.4364], ["Si", 0.5232, 0.526, 0.4283], ["Ge", 0.6903, 0.6895, 0.4332], ["Si", 0.1226, 0.3746, 0.3937], ["Ge", 0.382, 0.1206, 0.3919], ["Si", 0.1135, 0.8837, 0.392], ["Ge", 0.379, 0.6315, 0.3882], ["Si", 0.6258, 0.3684, 0.3939], ["Ge", 0.8838, 0.1329, 0.3853], ["Si", 0.621, 0.8627, 0.3917], ["Ge", 0.8782, 0.6204, 0.3975], ["Si", 0.0093, 0.2572, 0.3461], ["Ge", 0.2461, 0.0014, 0.3487], ["Si", 0.9979, 0.7486, 0.3508], ["Ge", 0.2448, 0.5001, 0.3495], ["Si", 0.5033, 0.2489, 0.3495], ["Ge", 0.7464, 0.9977, 0.3498], ["Si", 0.5032, 0.7519, 0.3455], ["Ge", 0.7498, 0.4986, 0.3503], ["Si", 0.1223, 0.125, 0.3052], ["Ge", 0.3778, 0.375, 0.3052], ["Si", 0.1223, 0.625, 0.3052], ["Ge", 0.3778, 0.875, 0.3052], ["Si", 0.6223, 0.125, 0.3052], ["Ge", 0.8778, 0.375, 0.3052], ["Si", 0.6223, 0.625, 0.3052], ["Ge", 0.8778, 0.875, 0.3052], ["Si", 0.0027, 0.0, 0.2616], ["Ge", 0.2472, 0.25, 0.2616], ["Si", 0.0027, 0.5, 0.2616], ["Ge", 0.2472, 0.75, 0.2616], ["Si", 0.5027, 0.0, 0.2616], ["Ge", 0.7472, 0.25, 0.2616], ["Si", 0.5027, 0.5, 0.2616], ["Ge", 0.7472, 0.75, 0.2616], ["Si", 0.1223, 0.375, 0.218], ["Ge", 0.3778, 0.125, 0.218], ["Si", 0.1223, 0.875, 0.218], ["Ge", 0.3778, 0.625, 0.218], ["Si", 0.6223, 0.375, 0.218], ["Ge", 0.8778, 0.125, 0.218], ["Si", 0.6223, 0.875, 0.218], ["Ge", 0.8778, 0.625, 0.218], ["Si", 0.0027, 0.25, 0.1744], ["Ge", 0.2472, 0.0, 0.1744], ["Si", 0.0027, 0.75, 0.1744], ["Ge", 0.2472, 0.5, 0.1744], ["Si", 0.5027, 0.25, 0.1744], ["Ge", 0.7472, 0.0, 0.1744], ["Si", 0.5027, 0.75, 0.1744], ["Ge", 0.7472, 0.5, 0.1744], ["Si", 0.1223, 0.125, 0.1308], ["Ge", 0.3778, 0.375, 0.1308], ["Si", 0.1223, 0.625, 0.1308], ["Ge", 0.3778, 0.875, 0.1308], ["Si", 0.6223, 0.125, 0.1308], ["Ge", 0.8778, 0.375, 0.1308], ["Si", 0.6223, 0.625, 0.1308], ["Ge", 0.8778, 0.875, 0.1308], ["Si", 0.0071, 0.9962, 0.0847], ["Ge", 0.2521, 0.2466, 0.0853], ["Si", 0.002, 0.4978, 0.0858], ["Ge", 0.2507, 0.7497, 0.087], ["Si", 0.5011, 0.0009, 0.0861], ["Ge", 0.7571, 0.2448, 0.0859], ["Si", 0.5048, 0.4951, 0.0883], ["Ge", 0.7532, 0.7482, 0.0863], ["Si", 0.1177, 0.3648, 0.0421], ["Ge", 0.3873, 0.1282, 0.039], ["Si", 0.1337, 0.8723, 0.0406], ["Ge", 0.3832, 0.621, 0.0453], ["Si", 0.6273, 0.373, 0.0458], ["Ge", 0.8943, 0.1274, 0.0384], ["Si", 0.6224, 0.8726, 0.0443], ["Ge", 0.8897, 0.632, 0.0407], ["Si", 0.0448, 0.2221, 0.9902], ["Ge", 0.247, 0.0126, 0.9941], ["Si", 0.0362, 0.733, 0.9953], ["Ge", 0.228, 0.5158, 0.0038], ["Si", 0.5313, 0.2437, 0.9976], ["Ge", 0.7269, 0.0242, 0.003], ["Si", 0.5272, 0.7229, 0.0033], ["Ge", 0.7362, 0.5166, 0.0033], ["O", 0.7862, 0.4501, 0.9584], ["Lu", 0.667, 0.1507, 0.5479], ["O", 0.423, 0.7125, 0.7795], ["O", 0.4774, 0.9685, 0.629], ["B", 0.8383, 0.7174, 0.6252], ["B", 0.9531, 0.517, 0.6351], ["O", 0.4402, 0.4831, 0.468], ["O", 0.924, 0.6201, 0.528], ["O", 0.2911, 0.4496, 0.9545], ["Lu", 0.5762, 0.0143, 0.7461], ["O", 0.7108, 0.8492, 0.7834], ["Lu", 0.1019, 0.3575, 0.669], ["O", 0.5027, 0.7052, 0.5269], ["O", 0.0434, 0.3187, 0.739], ["O", 0.3002, 0.2991, 0.8767], ["B", 0.8221, 0.0548, 0.4908], ["N", 0.6239, 0.1381, 0.976], ["B", 0.315, 0.1949, 0.8559], ["B", 0.0297, 0.4153, 0.7635], ["B", 0.887, 0.5875, 0.779], ["O", 0.3574, 0.1419, 0.6239], ["B", 0.3623, 0.1222, 0.7742], ["N", 0.4847, 0.1133, 0.6874], ["O", 0.4482, 0.8455, 0.8947], ["Lu", 0.7893, 0.4806, 0.7083], ["O", 0.5099, 0.3718, 0.8093], ["B", 0.4161, 0.4293, 0.9454], ["N", 0.0734, 0.5202, 0.6236], ["O", 0.9534, 0.0658, 0.8914], ["O", 0.4537, 0.5016, 0.9135], ["B", 0.8076, 0.6425, 0.8871], ["B", 0.4433, 0.0752, 0.6475], ["Lu", 0.809, 0.1381, 0.8532], ["O", 0.9249, 0.0977, 0.7072], ["O", 0.7301, 0.545, 0.8794], ["N", 0.7047, 0.7398, 0.489], ["B", 0.4404, 0.6605, 0.8173], ["B", 0.3486, 0.4026, 0.7017], ["N", 0.4564, 0.3502, 0.6976], ["O", 0.7485, 0.744, 0.9012], ["O", 0.1012, 0.9464, 0.7974], ["O", 0.1511, 0.6494, 0.8697], ["N", 0.7632, 0.1677, 0.4837], ["Lu", 0.3265, 0.2469, 0.5561], ["B", 0.2171, 0.1013, 0.7127], ["Lu", 0.9034, 0.4301, 0.909], ["O", 0.837, 0.3285, 0.8593], ["O", 0.4606, 0.7668, 0.9597], ["O", 0.5367, 0.0151, 0.4769], ["B", 0.4721, 0.2187, 0.7119], ["N", 0.6539, 0.4066, 0.6633], ["Lu", 0.6196, 0.6856, 0.7606], ["O", 0.3265, 0.9396, 0.9492], ["O", 0.3642, 0.4433, 0.5349], ["O", 0.5745, 0.9704, 0.8187], ["O", 0.3511, 0.7927, 0.696], ["O", 0.7694, 0.7766, 0.5966], ["N", 0.3819, 0.1817, 0.8177], ["Lu", 0.0464, 0.133, 0.7697], ["B", 0.2448, 0.7085, 0.849], ["O", 0.1456, 0.6852, 0.7486], ["Lu", 0.8529, 0.7985, 0.5339], ["O", 0.7826, 0.6854, 0.7132], ["Lu", 0.2629, 0.8364, 0.7561], ["Lu", 0.5742, 0.6591, 0.9036], ["O", 0.2592, 0.625, 0.6003], ["B", 0.8643, 0.7708, 0.7028], ["O", 0.1705, 0.9868, 0.7171], ["O", 0.1622, 0.888, 0.6314], ["N", 0.1453, 0.1208, 0.9694], ["N", 0.9348, 0.6251, 0.8839], ["Lu", 0.8876, 0.8915, 0.9087], ["O", 0.9351, 0.8433, 0.7256], ["O", 0.1252, 0.1269, 0.4482], ["Lu", 0.6489, 0.89, 0.6452], ["O", 0.1264, 0.5636, 0.5488], ["O", 0.7315, 0.0339, 0.6043], ["B", 0.7375, 0.2381, 0.7667], ["B", 0.1255, 0.7857, 0.5028], ["B", 0.8482, 0.0343, 0.6052], ["O", 0.5535, 0.6416, 0.8317], ["B", 0.0713, 0.343, 0.8366], ["O", 0.2411, 0.0827, 0.5385], ["O", 0.7717, 0.5679, 0.7876], ["N", 0.0224, 0.8237, 0.8555], ["O", 0.9182, 0.4246, 0.6619], ["B", 0.466, 0.2663, 0.7971], ["O", 0.7713, 0.9286, 0.8485], ["O", 0.9798, 0.8105, 0.9585], ["O", 0.0854, 0.3861, 0.877], ["O", 0.477, 0.3363, 0.9619], ["O", 0.5105, 0.7428, 0.6501], ["Lu", 0.1281, 0.9625, 0.5713], ["O", 0.0506, 0.5021, 0.4835], ["B", 0.0249, 0.5618, 0.5215], ["Lu", 0.396, 0.9823, 0.5243], ["N", 0.9713, 0.5278, 0.7482], ["N", 0.1924, 0.1718, 0.6767], ["N", 0.2447, 0.8246, 0.8323], ["O", 0.7877, 0.9882, 0.5247], ["Lu", 0.3249, 0.7975, 0.6258], ["O", 0.3415, 0.6275, 0.8438], ["O", 0.8804, 0.7919, 0.6583], ["O", 0.369, 0.8872, 0.4501], ["B", 0.3704, 0.4052, 0.4939], ["O", 0.8879, 0.071, 0.7937], ["B", 0.6809, 0.9129, 0.8204], ["O", 0.998, 0.2901, 0.948], ["Lu", 0.103, 0.1733, 0.9018], ["O", 0.9168, 0.0021, 0.4666], ["B", 0.0294, 0.7007, 0.871], ["O", 0.248, 0.452, 0.7004], ["O", 0.129, 0.6248, 0.9786], ["O", 0.3142, 0.8398, 0.5598], ["O", 0.8617, 0.5991, 0.6242], ["O", 0.2519, 0.1555, 0.751], ["O", 0.9575, 0.6861, 0.789], ["N", 0.4723, 0.1979, 0.7565], ["O", 0.7397, 0.9859, 0.6942], ["O", 0.8706, 0.3808, 0.4474], ["N", 0.965, 0.027, 0.6063], ["O", 0.5886, 0.5219, 0.722], ["B", 0.5655, 0.431, 0.6935], ["Lu", 0.3951, 0.9686, 0.8448], ["B", 0.6657, 0.3481, 0.6256], ["B", 0.1223, 0.8722, 0.832], ["O", 0.0714, 0.2235, 0.8293], ["O", 0.7266, 0.1516, 0.7347], ["B", 0.1479, 0.5709, 0.5935], ["O", 0.7778, 0.3501, 0.7584], ["O", 0.5584, 0.8312, 0.7147], ["O", 0.2096, 0.2856, 0.613], ["Lu", 0.0225, 0.9543, 0.6714], ["B", 0.8053, 0.0786, 0.7111], ["Lu", 0.2613, 0.4773, 0.886], ["B", 0.6711, 0.0963, 0.9354], ["Lu", 0.9071, 0.8838, 0.7975], ["O", 0.3803, 0.9918, 0.7729], ["O", 0.481, 0.1369, 0.5474], ["Lu", 0.3187, 0.6385, 0.5359], ["O", 0.6217, 0.6274, 0.9803], ["O", 0.2641, 0.0899, 0.8718], ["N", 0.0457, 0.8461, 0.5241], ["Lu", 0.6945, 0.4115, 0.8249], ["N", 0.3096, 0.2974, 0.4835], ["O", 0.6595, 0.1354, 0.8969], ["O", 0.7459, 0.9922, 0.9459], ["B", 0.6027, 0.7211, 0.5096], ["B", 0.4709, 0.7829, 0.6886], ["N", 0.2097, 0.7207, 0.482], ["B", 0.2536, 0.1972, 0.6392], ["O", 0.6902, 0.2136, 0.8044], ["B", 0.4079, 0.8584, 0.9352], ["B", 0.044, 0.6388, 0.7592], ["N", 0.6783, 0.2978, 0.5893], ["O", 0.0685, 0.4275, 0.8047]]}, "structure_after_r2scan": {"lattice_angstrom": [[11.106, 0.0, 0.0], [0.0, 11.106, 0.0], [0.0, 0.0, 31.846]], "sites_fractional": [["Si", 0.0179, 0.042, 0.434], ["Ge", 0.2424, 0.2412, 0.4391], ["Si", 0.9772, 0.4691, 0.4418], ["Ge", 0.2588, 0.7744, 0.4335], ["Si", 0.4828, 0.9713, 0.4375], ["Ge", 0.7726, 0.2515, 0.4382], ["Si", 0.5204, 0.5218, 0.4305], ["Ge", 0.6854, 0.6869, 0.4353], ["Si", 0.1208, 0.3761, 0.3945], ["Ge", 0.382, 0.1221, 0.3937], ["Si", 0.1137, 0.8845, 0.3934], ["Ge", 0.3769, 0.6308, 0.3904], ["Si", 0.6251, 0.3676, 0.3949], ["Ge", 0.8817, 0.1327, 0.3863], ["Si", 0.6189, 0.8632, 0.3933], ["Ge", 0.8752, 0.6215, 0.3985], ["Si", 0.008, 0.2562, 0.3472], ["Ge", 0.2468, 0.0022, 0.3499], ["Si", 0.9976, 0.7493, 0.3518], ["Ge", 0.2445, 0.5002, 0.3501], ["Si", 0.5029, 0.2485, 0.3501], ["Ge", 0.7454, 0.9964, 0.3503], ["Si", 0.5013, 0.7513, 0.3469], ["Ge", 0.7492, 0.4977, 0.351], ["Si", 0.1223, 0.125, 0.3052], ["Ge", 0.3778, 0.375, 0.3052], ["Si", 0.1223, 0.625, 0.3052], ["Ge", 0.3778, 0.875, 0.3052], ["Si", 0.6223, 0.125, 0.3052], ["Ge", 0.8778, 0.375, 0.3052], ["Si", 0.6223, 0.625, 0.3052], ["Ge", 0.8778, 0.875, 0.3052], ["Si", 0.0027, 0.0, 0.2616], ["Ge", 0.2472, 0.25, 0.2616], ["Si", 0.0027, 0.5, 0.2616], ["Ge", 0.2472, 0.75, 0.2616], ["Si", 0.5027, 0.0, 0.2616], ["Ge", 0.7472, 0.25, 0.2616], ["Si", 0.5027, 0.5, 0.2616], ["Ge", 0.7472, 0.75, 0.2616], ["Si", 0.1223, 0.375, 0.218], ["Ge", 0.3778, 0.125, 0.218], ["Si", 0.1223, 0.875, 0.218], ["Ge", 0.3778, 0.625, 0.218], ["Si", 0.6223, 0.375, 0.218], ["Ge", 0.8778, 0.125, 0.218], ["Si", 0.6223, 0.875, 0.218], ["Ge", 0.8778, 0.625, 0.218], ["Si", 0.0027, 0.25, 0.1744], ["Ge", 0.2472, 0.0, 0.1744], ["Si", 0.0027, 0.75, 0.1744], ["Ge", 0.2472, 0.5, 0.1744], ["Si", 0.5027, 0.25, 0.1744], ["Ge", 0.7472, 0.0, 0.1744], ["Si", 0.5027, 0.75, 0.1744], ["Ge", 0.7472, 0.5, 0.1744], ["Si", 0.1223, 0.125, 0.1308], ["Ge", 0.3778, 0.375, 0.1308], ["Si", 0.1223, 0.625, 0.1308], ["Ge", 0.3778, 0.875, 0.1308], ["Si", 0.6223, 0.125, 0.1308], ["Ge", 0.8778, 0.375, 0.1308], ["Si", 0.6223, 0.625, 0.1308], ["Ge", 0.8778, 0.875, 0.1308], ["Si", 0.0044, 0.9983, 0.0854], ["Ge", 0.2502, 0.2481, 0.086], ["Si", 0.9993, 0.4994, 0.0867], ["Ge", 0.2489, 0.7509, 0.0876], ["Si", 0.4985, 0.0023, 0.0869], ["Ge", 0.7555, 0.2457, 0.0868], ["Si", 0.5016, 0.4971, 0.0889], ["Ge", 0.7514, 0.7494, 0.0874], ["Si", 0.1138, 0.3657, 0.0434], ["Ge", 0.3833, 0.129, 0.0397], ["Si", 0.1302, 0.8745, 0.0421], ["Ge", 0.3789, 0.6217, 0.0453], ["Si", 0.6246, 0.3738, 0.0477], ["Ge", 0.8902, 0.1285, 0.0389], ["Si", 0.6193, 0.8724, 0.0457], ["Ge", 0.8844, 0.6318, 0.042], ["Si", 0.0403, 0.2233, 0.9919], ["Ge", 0.2415, 0.0128, 0.9961], ["Si", 0.0285, 0.7372, 0.9983], ["Ge", 0.2214, 0.5168, 0.0056], ["Si", 0.5268, 0.2469, 0.0001], ["Ge", 0.7216, 0.0244, 0.0058], ["Si", 0.5247, 0.7233, 0.0046], ["Ge", 0.7327, 0.5143, 0.0055], ["O", 0.783, 0.4449, 0.9614], ["Lu", 0.65, 0.1399, 0.5454], ["O", 0.4084, 0.7109, 0.7803], ["O", 0.4578, 0.9632, 0.6301], ["B", 0.8263, 0.7094, 0.628], ["B", 0.9348, 0.5071, 0.636], ["O", 0.4456, 0.481, 0.4721], ["O", 0.9092, 0.6127, 0.5322], ["O", 0.2796, 0.4485, 0.9564], ["Lu", 0.5586, 0.0068, 0.7469], ["O", 0.6926, 0.8461, 0.7849], ["Lu", 0.0864, 0.3515, 0.6696], ["O", 0.4809, 0.7306, 0.525], ["O", 0.0292, 0.3134, 0.74], ["O", 0.2933, 0.2945, 0.8797], ["B", 0.8194, 0.052, 0.4914], ["N", 0.6197, 0.1397, 0.9796], ["B", 0.3035, 0.1905, 0.8579], ["B", 0.0122, 0.4102, 0.7639], ["B", 0.8679, 0.5823, 0.779], ["O", 0.3446, 0.1423, 0.6256], ["B", 0.3471, 0.1174, 0.7747], ["N", 0.4681, 0.1056, 0.6891], ["O", 0.4331, 0.8419, 0.8956], ["Lu", 0.7736, 0.4764, 0.7065], ["O", 0.4943, 0.367, 0.8109], ["B", 0.4051, 0.4293, 0.9474], ["N", 0.0557, 0.5176, 0.6258], ["O", 0.9382, 0.0645, 0.8946], ["O", 0.4431, 0.5027, 0.9163], ["B", 0.7949, 0.6387, 0.8901], ["B", 0.4274, 0.0714, 0.6486], ["Lu", 0.7947, 0.1337, 0.8538], ["O", 0.9102, 0.0947, 0.709], ["O", 0.7173, 0.5417, 0.8816], ["N", 0.6929, 0.7321, 0.4916], ["B", 0.4256, 0.6573, 0.8176], ["B", 0.3338, 0.3966, 0.7026], ["N", 0.4419, 0.3441, 0.6989], ["O", 0.736, 0.7394, 0.9054], ["O", 0.0868, 0.9399, 0.7988], ["O", 0.1382, 0.6431, 0.8715], ["N", 0.7591, 0.1649, 0.4848], ["Lu", 0.314, 0.2408, 0.5579], ["B", 0.202, 0.0939, 0.7131], ["Lu", 0.8917, 0.4255, 0.9089], ["O", 0.8215, 0.3237, 0.8604], ["O", 0.4622, 0.7696, 0.961], ["O", 0.5358, 0.0094, 0.4816], ["B", 0.457, 0.2124, 0.7129], ["N", 0.637, 0.3968, 0.6622], ["Lu", 0.605, 0.681, 0.7598], ["O", 0.3207, 0.9363, 0.9526], ["O", 0.3566, 0.4457, 0.5376], ["O", 0.5595, 0.9684, 0.8218], ["O", 0.3368, 0.7864, 0.6982], ["O", 0.757, 0.7712, 0.6001], ["N", 0.3648, 0.1776, 0.8188], ["Lu", 0.032, 0.1269, 0.769], ["B", 0.2302, 0.7018, 0.8497], ["O", 0.1305, 0.677, 0.7534], ["Lu", 0.8402, 0.7919, 0.5367], ["O", 0.769, 0.682, 0.7146], ["Lu", 0.2448, 0.8317, 0.7571], ["Lu", 0.5599, 0.6584, 0.9015], ["O", 0.2431, 0.6207, 0.6037], ["B", 0.8535, 0.7648, 0.7041], ["O", 0.1519, 0.9809, 0.7187], ["O", 0.1463, 0.8884, 0.6335], ["N", 0.1393, 0.1212, 0.9725], ["N", 0.9224, 0.6213, 0.8875], ["Lu", 0.8758, 0.8865, 0.9092], ["O", 0.92, 0.8394, 0.7279], ["O", 0.125, 0.1292, 0.4505], ["Lu", 0.6305, 0.8864, 0.6453], ["O", 0.1134, 0.5611, 0.5513], ["O", 0.7105, 0.0279, 0.6026], ["B", 0.72, 0.2324, 0.7665], ["B", 0.113, 0.7842, 0.5028], ["B", 0.8276, 0.026, 0.6039], ["O", 0.539, 0.6393, 0.8323], ["B", 0.0577, 0.3366, 0.8367], ["O", 0.2281, 0.077, 0.5403], ["O", 0.7526, 0.5634, 0.7884], ["N", 0.0082, 0.8181, 0.8575], ["O", 0.9019, 0.4109, 0.6617], ["B", 0.4495, 0.2618, 0.7979], ["O", 0.7562, 0.9225, 0.8504], ["O", 0.9677, 0.8121, 0.9617], ["O", 0.0736, 0.3792, 0.8776], ["O", 0.4666, 0.3389, 0.9659], ["O", 0.4942, 0.7374, 0.6507], ["Lu", 0.1121, 0.9585, 0.5725], ["O", 0.0416, 0.5064, 0.4852], ["B", 0.0127, 0.5604, 0.5241], ["Lu", 0.3808, 0.9712, 0.5261], ["N", 0.9535, 0.5226, 0.7491], ["N", 0.1758, 0.1634, 0.6771], ["N", 0.2301, 0.8187, 0.8341], ["O", 0.781, 0.9815, 0.5239], ["Lu", 0.3058, 0.7942, 0.6284], ["O", 0.3278, 0.6217, 0.8444], ["O", 0.8788, 0.7797, 0.6602], ["O", 0.3634, 0.8911, 0.4528], ["B", 0.3688, 0.4069, 0.4969], ["O", 0.8759, 0.0659, 0.796], ["B", 0.665, 0.9095, 0.8219], ["O", 0.9924, 0.291, 0.9502], ["Lu", 0.0901, 0.1698, 0.9023], ["O", 0.9198, 0.0055, 0.4691], ["B", 0.0162, 0.6953, 0.873], ["O", 0.2322, 0.4442, 0.7025], ["O", 0.1233, 0.6294, 0.983], ["O", 0.2922, 0.8354, 0.5628], ["O", 0.8405, 0.589, 0.6284], ["O", 0.2375, 0.1493, 0.7514], ["O", 0.9378, 0.6797, 0.7908], ["N", 0.4576, 0.1926, 0.7577], ["O", 0.729, 0.9811, 0.6925], ["O", 0.8695, 0.3772, 0.4505], ["N", 0.9439, 0.0151, 0.6071], ["O", 0.573, 0.5188, 0.7199], ["B", 0.5487, 0.4252, 0.6925], ["Lu", 0.3776, 0.964, 0.8444], ["B", 0.6468, 0.3406, 0.6242], ["B", 0.1077, 0.8656, 0.8331], ["O", 0.0608, 0.2169, 0.8302], ["O", 0.7109, 0.1416, 0.7361], ["B", 0.1318, 0.5671, 0.5962], ["O", 0.7567, 0.3454, 0.7572], ["O", 0.5448, 0.8266, 0.7148], ["O", 0.1916, 0.2794, 0.6136], ["Lu", 0.0035, 0.9504, 0.6721], ["B", 0.7904, 0.0738, 0.711], ["Lu", 0.2495, 0.4715, 0.8865], ["B", 0.664, 0.0951, 0.9385], ["Lu", 0.8918, 0.8779, 0.7982], ["O", 0.3653, 0.9857, 0.774], ["O", 0.4643, 0.1272, 0.5496], ["Lu", 0.3038, 0.6398, 0.5389], ["O", 0.6186, 0.6248, 0.9848], ["O", 0.2539, 0.0861, 0.8752], ["N", 0.0316, 0.8386, 0.5255], ["Lu", 0.6795, 0.407, 0.8247], ["N", 0.3058, 0.2996, 0.4861], ["O", 0.6499, 0.1337, 0.9003], ["O", 0.7384, 0.9912, 0.9495], ["B", 0.5844, 0.7289, 0.5087], ["B", 0.456, 0.7773, 0.6892], ["N", 0.2024, 0.7211, 0.4836], ["B", 0.2369, 0.1917, 0.64], ["O", 0.6769, 0.2094, 0.8053], ["B", 0.4006, 0.8567, 0.9366], ["B", 0.0264, 0.6319, 0.7616], ["N", 0.6604, 0.2899, 0.5877], ["O", 0.0479, 0.4218, 0.8057]]}, "definitions": "The barrier for holes is the channel's valence edge less the insulator's, and that for electrons is the insulator's conduction edge less the channel's. By our own rule, the glass's valence edge passes over one filled level for every 20 anions, which in oxides usually puts it 0.2 to 0.7 eV under the highest, and with nitrogen can put it further. Its conduction edge passes over up to as many empty levels that are spread over fewer than ten atoms.", "notes_on_the_results": {"why_null": "Most of this design's stacks have no gap, so charge can cross their interfaces and pin the line-up. The mean barriers are left null, as are those of each stack with no gap."}, "run_times": ["r²SCAN and HSE06 on the channel's crystal in our DFT code (8 atoms): 40 s on 16 vCPUs (AMD EPYC).", "melt, quench and vibrations of the glass with PET-MAD, 6 runs (118 atoms): 3,430 to 3,648 s each on 4 vCPUs (AMD EPYC).", "r²SCAN relaxation of the glass in our DFT code, 6 runs (118 atoms): 251 to 971 s each on 16 vCPUs (AMD EPYC, Intel Xeon).", "levels of the glass in our DFT code, once with HSE06 and twice with dielectric-dependent PBE0, 6 runs (118 atoms): 311 to 1,486 s each on 16 vCPUs (AMD EPYC, Intel Xeon).", "melt and quench of the insulator on the channel with PET-MAD, 10 runs (244 atoms): 1,081 to 1,973 s each on 16 vCPUs (AMD EPYC, Intel Xeon).", "r²SCAN relaxation of the stack in our DFT code, 10 runs (244 atoms): 252 to 911 s each on 16 vCPUs (AMD EPYC, Intel Xeon)."]}